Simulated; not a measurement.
{"formula": "TiPd8In2", "space_group": "C2/m", "property": "plasma frequency and Fermi velocity", "method": {"name": "r²SCAN", "program": "The DFT code and BoltzTraP2 26.3.1", "known_error": "In our tests on 28 metals, its plasma frequencies missed the measured ones by 13% in the median and were mostly too high, most of all in the magnets Fe and FeSn, at 1.7 and 2.6 times the measured."}, "notes": ["The sums over the Fermi surface are at 300 K, without spin–orbit coupling. The plasma frequency is Drude's, unscreened. All electrons are taken to have one mean free path λ, which isn't calculated. Correlations that make electrons heavier are left out."], "caution": "Some of these results are doubtful; see the notes after them.", "values": {"plasma_frequency_eV": 3.31, "rms_fermi_velocity_1e5_m_per_s": 3.66, "resistivity_times_mean_free_path_1e-16_ohm_m2": 18.1, "lowest_plasma_frequency_eV": 3.02, "highest_plasma_frequency_eV": 3.46, "resistivity_times_mean_free_path_along_best_axis_1e-16_ohm_m2": 16.0, "resistivity_times_mean_free_path_along_worst_axis_1e-16_ohm_m2": 21.0}, "structure": {"cell": {"a": 14.121, "b": 4.066, "c": 6.336, "beta": 107.51}, "sites": [["Ti", "2a", 0, 0, 0], ["Pd", "4i", 0.0928, 0, 0.4435], ["Pd", "4i", 0.1748, 0, 0.9137], ["Pd", "4i", 0.3642, 0, 0.8234], ["Pd", "4i", 0.4613, 0, 0.2716], ["In", "4i", 0.2813, 0, 0.3462]], "relaxed_in": "r²SCAN", "starting_structure": "a calculated one from the Alexandria database"}, "ground_state": {"method": "r²SCAN", "program": "dft", "energy_above_hull_meV_per_atom": 83, "magnetic_order": "none"}, "notes_on_the_results": {"notes": ["The plasma frequency is 3.46 eV along b, 3.44 at 25° from the normal to the ab plane and 3.02 at 5° from [10−1], with a root mean square of 3.31. On their own k-mesh, these sums have 0.49 states per eV and atom at the Fermi level.", "The resistivity times λ is 16.0 × 10⁻¹⁶ Ω m² along b, 18.0 at 16° from the normal to the ab plane and 21.0 at 16° from a, with a harmonic mean of 18.1.", "A check of the slopes at some points suggests that the interpolation makes the plasma frequency about 4% too low."]}, "run_times": {"this_property": ["r²SCAN single point with band energies, 37 runs (11 atoms, 270 k-points): from 20 s (bands at 121 k-points) to 67 s (bands at 927 k-points) on 16 vCPUs (Intel Xeon), summing to 27 min.", "BoltzTraP2, band interpolation and Boltzmann transport, 4 runs (11 atoms): from 3 s (5 bands, 121 irreducible k-points) to 35 s (6 bands, 2,691 irreducible k-points) on 4 vCPUs (Intel Xeon), summing to 50 s.", "BoltzTraP2, band interpolation and Boltzmann transport, 2 runs (11 atoms, 6 bands): 2.0 min (7,352 irreducible k-points) and 21 min (16,682 irreducible k-points) on 32 vCPUs.", "Together these used 19 vCPU-hours."]}}